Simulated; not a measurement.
{"formula": "Mg14HfZr", "space_group": "Pm", "property": "orbital make-up of the electronic states", "method": {"name": "r²SCAN, with Löwdin's projections of the states", "program": "our DFT code", "known_error": "In our tests on 61 crystals, our DFT code and VASP agreed within 0.05 eV on a centre and 1 point on a share nine times in ten, but another choice of orbitals often changes a share by 10 to 60% of itself, and typically moves a centre by 0.1 eV, or by 0.3 for an early metal's d and 0.7 for a metal's p."}, "notes": ["Our DFT code projects the states on free atoms' orbitals, made orthogonal by Löwdin's method, and our own script averages over energy, so counts and shares are approximate.", "A shell's centre is the mean energy of the middle 80% of its filled states, over all its element's atoms, and its marks are the means around their 10% and 90% points. Its count includes its share of the bonds, so a formally empty shell has one too.", "Energies are from the Fermi level, and states are counted down to −17 eV. A shell may have gaps between its marks, so its centre is a mean and needn't be a level. Weight in a distant band can pull a mark far out, and the centre too.", "Densities of states are of both spins, and are converged to about 5%, except beside narrow peaks and in dips. Those at the Fermi level are averaged over about 0.1 eV, so beside a steep edge they take in its tail.", "These states are calculated without spin–orbit coupling, which would split Hf 5d."], "caution": "Some of these results are doubtful; see the notes after them.", "structure": {"cell": {"a": 6.13, "b": 9.755, "c": 6.181, "beta": 104.84}, "sites": [["Mg", "1a", 0, 0, 0], ["Mg", "1a", 0.1318, 0, 0.5291], ["Mg", "1a", 0.5, 0, 0.0004], ["Mg", "1a", 0.6319, 0, 0.5292], ["Mg", "1b", 0.245, 0.5, 0.9882], ["Mg", "1b", 0.7445, 0.5, 0.9858], ["Mg", "2c", 0.3118, 0.239, 0.2394], ["Mg", "2c", 0.4368, 0.268, 0.7455], ["Mg", "2c", 0.811, 0.2393, 0.2389], ["Mg", "2c", 0.9363, 0.2681, 0.7455], ["Hf", "1b", 0.617, 0.5, 0.4613], ["Zr", "1b", 0.1174, 0.5, 0.4622]], "relaxed_in": "r²SCAN", "starting_structure": "a calculated one from the Alexandria database"}, "values": {"filled_shells": {"Hf 5d": {"electrons_per_atom": 3.7, "centre_eV": -1.24, "lower_mark_eV": -3.0, "upper_mark_eV": -0.2}, "Zr 4d": {"electrons_per_atom": 3.8, "centre_eV": -1.18, "lower_mark_eV": -2.9, "upper_mark_eV": -0.2}}, "states_at_the_fermi_level_per_eV_per_atom": 0.49, "mean_states_per_eV_per_atom_in_ranges_from_the_fermi_level": {"−1.5 to 0 eV": 0.53, "−0.3 to 0 eV": 0.46, "0 to 0.3 eV": 0.5, "0 to 1.5 eV": 0.53}, "shares_at_the_fermi_level_percent": {"Zr 4d": 22, "Hf 5d": 19, "the rest": 59}, "states_at_the_fermi_level_per_eV_per_atom_of_its_element": {"Hf 5d": 1.5, "Zr 4d": 1.7}}, "ground_state": {"method": "r²SCAN", "program": "our DFT code", "energy_above_hull_meV_per_atom": 40, "magnetic_order": "none"}, "notes_on_the_results": {"notes": ["Within 1.5 eV of the Fermi level the density of states, per eV and atom and averaged over about 0.1 eV, is highest (0.64) at +1.10 eV. Within 1.5 eV of the Fermi level it is lowest (0.38) at +0.65 eV.", "The rest of the states lies in shells that aren't named, such as most elements' outer s, or in no orbital, as between the atoms. At the Fermi level it is so large that the named shells are a poor description. Most metals' empty p shells aren't projected on, so their neighbours' counts and shares take in part of that weight.", "The remaining notes are on the crystal's structure and ground state.", "The crystal's relaxation began in space group Amm2 with 16 atoms in the primitive cell, and didn't keep that symmetry."]}, "run_times": {"this_property": ["Our DFT code, r²SCAN single point with density of states (16 atoms, 144 k-points, 847-point k-mesh for the density of states): 4.8 min on 16 vCPUs (Intel Xeon)."]}}